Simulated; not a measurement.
{"formula": "C16H14FeN6S4", "space_group": "P-1", "property": "orbital make-up of the electronic states", "method": {"name": "r²SCAN+rVV10, with Löwdin's projections of the states", "program": "our DFT code", "known_error": "In our tests on 61 crystals, our DFT code and VASP agreed within 0.05 eV on a centre and 1 point on a share nine times in ten, but another choice of orbitals often changes a share by 10 to 60% of itself, and typically moves a centre by 0.1 eV, or by 0.3 for an early metal's d and 0.7 for a metal's p."}, "notes": ["Our DFT code projects the states on free atoms' orbitals, made orthogonal by Löwdin's method, and our own script averages over energy, so counts and shares are approximate.", "A shell's centre is the mean energy of the middle 80% of its filled states, over all its element's atoms, and its marks are the means around their 10% and 90% points. Its count includes its share of the bonds, so a formally empty shell has one too.", "Energies are from the valence-band top, and states are counted down to −12 eV. A shell may have gaps between its marks, so its centre is a mean and needn't be a level. Weight in a distant band can pull a mark far out, and the centre too.", "The shares of the highest filled and the lowest empty state are means over any states that are degenerate with them. Those within 0.3 eV can differ, since a flatter band nearby can outweigh that state.", "The rest of the states lies in shells that aren't named, such as most elements' outer s, or in no orbital, as between the atoms. Most metals' empty p shells aren't projected on, so their neighbours' counts and shares take in part of that weight.", "The remaining notes are on the crystal's structure and ground state.", "Without a U, the gap in r²SCAN+rVV10 of a compound with moments on an open d shell can be several times too narrow.", "r²SCAN+rVV10 can choose the wrong magnetic order, or give one to a crystal that really has none."], "caution": "Some of these results are doubtful; see the notes after them.", "structure": {"cell": {"a": 5.664, "b": 9.022, "c": 10.509, "alpha": 105.32, "beta": 102.64, "gamma": 102.81}, "sites": [["Fe", "1a", 0, 0, 0], ["C", "2i", 0.0233, 0.4214, 0.7926], ["C", "2i", 0.039, 0.9062, 0.7002], ["C", "2i", 0.1047, 0.4932, 0.2724], ["C", "2i", 0.3438, 0.801, 0.2887], ["C", "2i", 0.3608, 0.5633, 0.3479], ["C", "2i", 0.4153, 0.81, 0.9802], ["C", "2i", 0.4797, 0.7197, 0.3545], ["C", "2i", 0.498, 0.5243, 0.5761], ["N", "2i", 0.0426, 0.0403, 0.2093], ["N", "2i", 0.0988, 0.7288, 0.2178], ["N", "2i", 0.2527, 0.8648, 0.0012], ["H", "2i", 0.0036, 0.7935, 0.1709], ["H", "2i", 0.0052, 0.3722, 0.2639], ["H", "2i", 0.2211, 0.468, 0.8531], ["H", "2i", 0.3009, 0.4938, 0.5776], ["H", "2i", 0.3222, 0.2208, 0.5875], ["H", "2i", 0.4217, 0.9227, 0.2907], ["H", "2i", 0.4176, 0.3459, 0.3741], ["S", "2i", 0.1503, 0.8308, 0.5779], ["S", "2i", 0.359, 0.2668, 0.0504]], "relaxed_in": "r²SCAN+rVV10", "starting_structure": "a measured one from the Crystallography Open Database"}, "values": {"filled_shells": {"Fe 3d": {"electrons_per_atom": 6.2, "centre_eV": -3.14, "lower_mark_eV": -6.5, "upper_mark_eV": -0.4}, "C 2p": {"electrons_per_atom": 2.4, "centre_eV": -6.61, "lower_mark_eV": -9.6, "upper_mark_eV": -4.1}, "N 2p": {"electrons_per_atom": 3.5, "centre_eV": -6.04, "lower_mark_eV": -9.8, "upper_mark_eV": -2.3}, "H 1s": {"electrons_per_atom": 0.6, "centre_eV": -7.7, "lower_mark_eV": -10.9, "upper_mark_eV": -5.2}, "S 3p": {"electrons_per_atom": 4.3, "centre_eV": -3.7, "lower_mark_eV": -7.5, "upper_mark_eV": -1.9}}, "shares_within_0.3_eV_of_the_valence_band_top_percent": {"Fe 3d": 86, "C 2p": 6, "S 3p": 4, "N 2p": 1, "the rest": 2}, "shares_within_0.3_eV_of_the_conduction_band_bottom_percent": {"C 2p": 70, "N 2p": 21, "Fe 3d": 3, "H 1s": 1, "S 3p": 1, "the rest": 4}, "shares_of_the_highest_filled_state_percent": {"Fe 3d": 91, "C 2p": 5, "S 3p": 2, "N 2p": 1, "the rest": 2}, "shares_of_the_lowest_empty_state_percent": {"C 2p": 62, "N 2p": 19, "Fe 3d": 12, "S 3p": 1, "H 1s": 1, "the rest": 5}, "other_spins_edge_below_the_valence_band_top_eV": 1.04, "other_spins_edge_above_the_conduction_band_bottom_eV": 0.08, "top_and_bottom_have_opposite_spins": false}, "ground_state": {"method": "r²SCAN+rVV10", "program": "our DFT code", "energy_above_hull_meV_per_atom": 221, "magnetic_order": "ferromagnetic", "kind_of_order_is_decided_in_this_method": false}, "notes_on_the_results": {"notes": ["What a shell has below the lowest energy that is counted, as in the 2s bands of N, O and F, is left out, so its count can be short. That limit may run through a band here, so the marks and centres of H 1s may depend on it.", "The remaining notes are on the crystal's structure and ground state.", "The magnetic order is undecided, since the lowest states are too close to rank with confidence."]}, "run_times": {"this_property": ["Our DFT code, r²SCAN+rVV10 single point with density of states (41 atoms, 72 k-points, 462-point k-mesh for the density of states, spin-polarised): 3.9 min on 16 vCPUs (AMD EPYC)."]}}